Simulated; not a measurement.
{"formula": "Ca4SiN4", "space_group": "P-1", "property": "electric field gradients and quadrupole couplings", "method": {"name": "r²SCAN", "program": "dft", "known_error": "In our tests on 74 crystals, 83 quadrupole couplings of various elements lay typically 10% from the measured ones, and within 25% four times in five, though small ones can be far off."}, "notes": ["The gradients are for atoms at rest. Vzz is the tensor's principal value of largest size. A coupling is the size of eQVzz/h, for the isotope's tabulated quadrupole moment Q (Stone, IAEA, INDC(NDS)-0833, 2021). A site's number counts its element's sites in the structure's order.", "The remaining notes are on the crystal's structure and ground state.", "The gap in r²SCAN is typically 20 to 30% too narrow, by our tests."], "caution": "Some of these results are doubtful; see the notes after them.", "values": {"sites": {"Ca1": {"Vzz_1e21_V_per_m2": 4.43, "asymmetry": 0.44, "isotope": "43Ca", "quadrupole_coupling_size_MHz": 4.37, "highest_NQR_line_MHz": 0.919}, "Ca2": {"Vzz_1e21_V_per_m2": 6.19, "asymmetry": 0.74, "isotope": "43Ca", "quadrupole_coupling_size_MHz": 6.11, "highest_NQR_line_MHz": 1.23}, "Ca3": {"Vzz_1e21_V_per_m2": -6.4, "asymmetry": 0.42, "isotope": "43Ca", "quadrupole_coupling_size_MHz": 6.31, "highest_NQR_line_MHz": 1.33}, "Ca4": {"Vzz_1e21_V_per_m2": 5.67, "asymmetry": 0.45, "isotope": "43Ca", "quadrupole_coupling_size_MHz": 5.6, "highest_NQR_line_MHz": 1.17}, "Si": {"Vzz_1e21_V_per_m2": -1.1, "asymmetry": 0.95}, "N1": {"Vzz_1e21_V_per_m2": 1.48, "asymmetry": 0.51, "Vzz_axis": "at 23° to its shortest bond (to Si)", "isotope": "14N", "quadrupole_coupling_size_MHz": 0.73, "highest_NQR_line_MHz": 0.64}, "N2": {"Vzz_1e21_V_per_m2": -1.99, "asymmetry": 0.05, "Vzz_axis": "at 81° to its shortest bond (to Si)", "isotope": "14N", "quadrupole_coupling_size_MHz": 0.985, "highest_NQR_line_MHz": 0.751}, "N3": {"Vzz_1e21_V_per_m2": 1.66, "asymmetry": 0.42, "Vzz_axis": "at 22° to its shortest bond (to Si)", "isotope": "14N", "quadrupole_coupling_size_MHz": 0.818, "highest_NQR_line_MHz": 0.699}, "N4": {"Vzz_1e21_V_per_m2": -0.79, "asymmetry": 0.83, "Vzz_axis": "at 76° to its shortest bond (to Si)", "isotope": "14N", "quadrupole_coupling_size_MHz": 0.393, "highest_NQR_line_MHz": 0.376}}}, "structure": {"cell": {"a": 5.852, "b": 6.066, "c": 8.232, "alpha": 73.91, "beta": 82.59, "gamma": 68.07}, "sites": [["Ca", "2i", 0.2181, 0.4426, 0.3502], ["Ca", "2i", 0.2301, 0.9552, 0.1208], ["Ca", "2i", 0.2706, 0.7888, 0.5423], ["Ca", "2i", 0.2738, 0.4941, 0.9393], ["Si", "2i", 0.2627, 0.1552, 0.7448], ["N", "2i", 0.0312, 0.2851, 0.893], ["N", "2i", 0.08, 0.1835, 0.5802], ["N", "2i", 0.447, 0.3426, 0.6844], ["N", "2i", 0.4513, 0.8418, 0.8366]], "relaxed_in": "r²SCAN", "starting_structure": "a calculated one from the Open Quantum Materials Database"}, "ground_state": {"method": "r²SCAN", "program": "dft", "energy_above_hull_meV_per_atom": 20, "magnetic_order": "none"}, "notes_on_the_results": {"notes": ["By Löwdin's projections, N1's p orbital along the axis of Vzz holds 1.42 electrons, and the two across it 1.50 each on average; N2's p orbital along the axis of Vzz holds 1.53 electrons, and the two across it 1.45 each on average; N3's p orbital along the axis of Vzz holds 1.43 electrons, and the two across it 1.51 each on average. These counts move charge from anions to cations, so they compare only between sites with like neighbours, and to about 0.03 electron. In our tests an imbalance of under 0.2 electron followed the gradient poorly.", "Where the asymmetry is near 1, Vzz's sign and axis say little.", "The remaining notes are on the crystal's structure and ground state.", "The crystal lies 20 meV per atom above another structure of this formula, a measured one (COD 4334785) in space group P2_1/c."]}, "run_times": {"this_property": ["r²SCAN single point with electric field gradients (18 atoms, 168 k-points): 10 s on 16 vCPUs (AMD EPYC).", "r²SCAN single point (18 atoms, 168 k-points): 13 s on 16 vCPUs (AMD EPYC).", "Together these used 6.1 vCPU-minutes."]}}